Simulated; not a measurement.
{"fragment": "C2H2", "formula": "C2H2", "face": "Mo₅Si₃(110)", "about": "Part of a network of reactions for the thermal atomic layer deposition of Mo5Si3 on itself. The slab was cut from the crystal at rev-vdW-DF2's lattice (a = 9.661, c = 4.905 Å), and is 6.8 Å thick, with its lowest 39% of atoms held and Si outermost. In rev-vdW-DF2 it had the lowest surface energy of 18 endings of 3 low-index faces that aren't polar, each in its smallest cell, at chemical potentials midway between those of the film's equilibria with its two neighbouring solids. In rev-vdW-DF2's tests of this slab with Cl, CO and an adatom, a finer k-mesh than the energies' moved an energy of adsorption by up to 0.01 eV (0.7%), a wider cell (where the site was the same) by 0.010 eV (0.5%), and more held layers by 0.11 eV (5.8%), where the percentages are of those energies' mean size.", "method": "Plane-wave PAW DFT. rev-vdW-DF2 made the structures and vibrations, from starts that learned potentials proposed, and r²SCAN+rVV10, optB88-vdW and RPBE are single points on those structures. optB88-vdW is close kin to rev-vdW-DF2, so their agreement shows little, and RPBE has no dispersion, so it binds large fragments too weakly. A star marks what is adsorbed. Each fragment is alone in its cell on a clean face, where a film that grows is crowded and rough. Energies are electronic, with no zero-point energy unless they say so. The slab is Mo30Si24, with its lowest 21 atoms held, in a cell of 1.01 nm² by 22.5 Å, with a dipole correction. Its k-mesh is 2×2 shifted for structures and 3×3 for energies, which are extrapolated from a Gaussian smearing of 0.2 eV. Each energy had a search for lower electronic states. rev-vdW-DF2's also tested for a magnet, and the other methods have spin only where it found one. Free molecules and solids were relaxed in rev-vdW-DF2 too, in cells and meshes of their own, and each method has one cutoff for them and the slab. Atoms count as bonded within 1.22 times the sum of their covalent radii plus 0.1 Å, and hollows of different stacking aren't told apart. Wavenumbers are with the slab held still, so by the reduced mass the stretch of a bond to one of its atoms is too low, by up to about half where that atom is much the lighter.", "search": "The learned potential PET-MAD relaxed 40 starts, which were made by docking it at random sites. It then tried 16 changes to the lowest. Another learned potential relaxed 96 more starts. DFT relaxed 5 of the proposed structures.", "known_errors": ["Against 9 binding energies of H, O and small molecules on Ru, Rh and Ir, derived from measurements, the mean absolute error was 0.33 eV (29% of the mean size) in rev-vdW-DF2, 0.49 (43%) in r²SCAN+rVV10, 0.33 (29%) in optB88-vdW and 0.29 (25%) in RPBE. In rev-vdW-DF2, all of them were too strong. RPBE's error is mostly that of NH₃ and two alkanes, which it binds too weakly or not at all. In rev-vdW-DF2, 7 differences between them of over 0.2 eV (0.61 on average) were 25% off, and 100% had the right sign. So rev-vdW-DF2 missed our pass mark (0.2 eV and 25%, with differences under 50% off and 85% right in sign). Trends between faces are barely tested. No measured case had a halogen, a precursor or a large ligand, or was on Mo or a compound.", "A random 75 early fragments were searched again, about three times as hard and from another seed. In rev-vdW-DF2 that found a state over 0.1 eV lower (3% of a mean formation energy) in 6 of them, by at most 0.8 eV. The larger ones among them had had about 50 to 65 starts on PET-MAD, where later ones have 112."], "adsorption_energy_eV": {"reaction": "C2H2(g) → C2H2*", "rev-vdW-DF2": -2.72, "r²SCAN+rVV10": -2.94, "optB88-vdW": -2.65, "RPBE": -2.07, "range": "0.87 eV, 34% of their mean size (0.29 eV without RPBE)", "signs": "agree"}, "formation_energy_eV": {"reaction": "2 CH4(g) → C2H2* + 3 H2(g)", "rev-vdW-DF2": 1.78, "r²SCAN+rVV10": 1.97, "optB88-vdW": 1.78, "RPBE": 2.47, "range": "0.69 eV, 35% of their mean size (0.19 eV without RPBE)", "signs": "agree"}, "desorption": {"about": "Whole, by detailed balance with an ideal gas, assuming that every collision sticks with no barrier, on 15 sites a nm². It may react sooner. The adsorbate's atoms vibrate harmonically on a rigid slab, with imaginary modes and those under 50 cm⁻¹ raised to that, which understates the entropy of what is loosely bound.", "°C": [200, 300, 400], "rev-vdW-DF2_zero_point_change_on_adsorbing_eV": 0.11, "free_energy_of_adsorption_at_10_Pa_eV": {"rev-vdW-DF2": [-1.42, -1.15, -0.89], "r²SCAN+rVV10": [-1.64, -1.38, -1.11], "optB88-vdW": [-1.35, -1.08, -0.82], "RPBE": [-0.76, -0.5, -0.24]}, "log10_rate_constant_per_s": {"rev-vdW-DF2": [-10.9, -6.0, -2.6], "r²SCAN+rVV10": [-13.3, -7.9, -4.2], "optB88-vdW": [-10.1, -5.4, -2.0], "RPBE": [-3.9, -0.2, 2.3], "range": [9.4, 7.7, 6.5], "range_without_RPBE": [3.2, 2.5, 2.2]}}, "in_rev-vdW-DF2": {"bonded": "C to 1 Mo and 1 Si (×2)", "bonds_to_the_slab_Å": {"C1–Si(s)": [1.86], "C1–Mo(s)": [2.43], "C3–Si(s)": [1.86], "C3–Mo(s)": [2.43]}, "own_bonds_Å": {"C1–H2": 1.1, "C1–C3": 1.4, "C3–H4": 1.09}, "bader_charge_e": -1.55, "bader_charges_e": {"C1": -0.84, "H2": 0.06, "C3": -0.84, "H4": 0.06}, "work_function_eV": {"clean": 4.92, "with_it": 4.59}, "d_band_centre_of_the_bonded_atoms_when_clean_eV": -0.32, "largest_move_of_a_slab_atom_Å": 0.16, "wavenumbers_cm-1": "223 326 369 560 645 711 852 992 1197 1294 3034 3049", "poses_and_their_eV_above_it_on_the_structures_mesh": [["C to 1 Mo and 1 Si (×2)", 0.0], ["C to 1 Mo and 1 Si; C to 2 Mo", 0.13], ["C to 2 Mo and 1 Si (×2)", 0.33], ["C to 1 Mo and 1 Si (×2)", 0.49]], "structure_Å": "C1 0.00 0.00 1.20; H2 0.00 0.89 1.83; C3 1.03 -0.95 1.19; H4 1.91 -0.89 1.83; Mo(s) 1.15 0.21 -0.93; Si(s) -1.34 -0.46 0.00; Si(s) 0.67 -2.32 0.00"}, "run_times": ["a search for a fragment's poses with the learned potential PET-MAD (58 atoms): 144 s on 16 vCPUs (AMD EPYC).", "relaxations with a learned potential, and not DFT (58 atoms): 15 s on one shared H100.", "rev-vdW-DF2 relaxation of a slab, 6 runs (54 to 58 atoms): 20 to 194 s each on 16 vCPUs (AMD EPYC, Intel Xeon).", "rev-vdW-DF2 single point on a slab, with a search for lower electronic states, 3 runs (54 to 58 atoms): 14 to 130 s each on 16 vCPUs (AMD EPYC, Intel Xeon).", "r²SCAN+rVV10 single point on a slab, with a search for lower electronic states, 2 runs (54 to 58 atoms): 105 to 109 s each on 16 vCPUs (AMD EPYC, Intel Xeon).", "optB88-vdW single point on a slab, with a search for lower electronic states, 2 runs (54 to 58 atoms): 19 to 191 s each on 16 vCPUs (AMD EPYC, Intel Xeon).", "RPBE single point on a slab, with a search for lower electronic states, 2 runs (54 to 58 atoms): 16 to 20 s each on 16 vCPUs (AMD EPYC).", "rev-vdW-DF2 force constants of an adsorbate by finite differences in the DFT code (58 atoms): 254 s on 16 vCPUs (AMD EPYC)."]}